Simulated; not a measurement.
{"formula": "Rb2Nb3Cl9", "space_group": "C2/m", "property": "electric field gradients and quadrupole couplings", "method": {"name": "r²SCAN+rVV10", "program": "dft", "known_error": "In our tests on 74 crystals, 83 quadrupole couplings of various elements lay typically 10% from the measured ones, and within 25% four times in five, though small ones can be far off."}, "notes": ["The gradients are for atoms at rest. Vzz is the tensor's principal value of largest size. A coupling is the size of eQVzz/h, for the isotope's tabulated quadrupole moment Q (Stone, IAEA, INDC(NDS)-0833, 2021). A site's number counts its element's sites in the structure's order.", "The remaining notes are on the crystal's structure and ground state.", "The gap of a halide in r²SCAN+rVV10 is typically 25 to 35% too narrow, by our tests."], "caution": "Some of these results are doubtful; see the notes after them.", "values": {"sites": {"Rb": {"Vzz_1e21_V_per_m2": -3.81, "asymmetry": 0.51, "isotope": "87Rb", "quadrupole_coupling_size_MHz": 12.3, "highest_NQR_line_MHz": 6.42}, "Nb1": {"Vzz_1e21_V_per_m2": -11.4, "asymmetry": 0.02, "isotope": "93Nb", "quadrupole_coupling_size_MHz": 88.0, "highest_NQR_line_MHz": 14.7}, "Nb2": {"Vzz_1e21_V_per_m2": -9.79, "asymmetry": 0.23, "isotope": "93Nb", "quadrupole_coupling_size_MHz": 75.7, "highest_NQR_line_MHz": 12.6}, "Cl1": {"Vzz_1e21_V_per_m2": -8.58, "asymmetry": 0.78, "Vzz_axis": "at 87° to its shortest bond (to Nb)", "isotope": "35Cl", "quadrupole_coupling_size_MHz": 17.0, "highest_NQR_line_MHz": 9.3}, "Cl2": {"Vzz_1e21_V_per_m2": -7.85, "asymmetry": 0.88, "Vzz_axis": "at 89° to its shortest bond (to Nb)", "isotope": "35Cl", "quadrupole_coupling_size_MHz": 15.5, "highest_NQR_line_MHz": 8.69}, "Cl3": {"Vzz_1e21_V_per_m2": 11.4, "asymmetry": 0.07, "Vzz_axis": "towards a neighbouring Nb", "isotope": "35Cl", "quadrupole_coupling_size_MHz": 22.4, "highest_NQR_line_MHz": 11.2}, "Cl4": {"Vzz_1e21_V_per_m2": -8.57, "asymmetry": 0.67, "Vzz_axis": "at 89° to its shortest bond (to Nb)", "isotope": "35Cl", "quadrupole_coupling_size_MHz": 16.9, "highest_NQR_line_MHz": 9.08}, "Cl5": {"Vzz_1e21_V_per_m2": 9.92, "asymmetry": 0.1, "Vzz_axis": "towards a neighbouring Nb", "isotope": "35Cl", "quadrupole_coupling_size_MHz": 19.6, "highest_NQR_line_MHz": 9.82}, "Cl6": {"Vzz_1e21_V_per_m2": -8.22, "asymmetry": 0.78, "Vzz_axis": "at 87° to its shortest bond (to Nb)", "isotope": "35Cl", "quadrupole_coupling_size_MHz": 16.2, "highest_NQR_line_MHz": 8.91}}}, "structure": {"cell": {"a": 10.658, "b": 16.055, "c": 9.654, "beta": 117.75}, "sites": [["Rb", "8j", 0.0988, 0.1551, 0.322], ["Nb", "4i", 0.3973, 0, 0.1376], ["Nb", "8j", 0.1367, 0.4091, 0.1413], ["Cl", "4g", 0, 0.2849, 0], ["Cl", "4i", 0.1738, 0, 0.6653], ["Cl", "4i", 0.2683, 0, 0.3039], ["Cl", "8j", 0.0399, 0.3918, 0.3262], ["Cl", "8j", 0.1914, 0.2056, 0.681], ["Cl", "8j", 0.218, 0.1083, 0.9953]], "relaxed_in": "r²SCAN+rVV10", "starting_structure": "a calculated one from the Materials Project"}, "ground_state": {"method": "r²SCAN+rVV10", "program": "dft", "energy_above_hull_meV_per_atom": 0, "magnetic_order": "none"}, "notes_on_the_results": {"notes": ["By Löwdin's projections, Cl1's p orbital along the axis of Vzz holds 1.89 electrons, and the two across it 1.74 each on average; Cl3's p orbital along the axis of Vzz holds 1.75 electrons, and the two across it 1.94 each on average; Cl5's p orbital along the axis of Vzz holds 1.77 electrons, and the two across it 1.94 each on average. These counts move charge from anions to cations, so they compare only between sites with like neighbours, and to about 0.03 electron. In our tests an imbalance of under 0.2 electron followed the gradient poorly.", "Where the asymmetry is near 1, Vzz's sign and axis say little."]}, "run_times": {"this_property": ["r²SCAN+rVV10 single point with electric field gradients (28 atoms, 60 k-points): 22 s on 16 vCPUs (AMD EPYC).", "r²SCAN+rVV10 single point (28 atoms, 60 k-points): 28 s on 16 vCPUs (AMD EPYC).", "Together these used 13 vCPU-minutes."]}}